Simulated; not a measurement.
{"fragment": "SiH4", "formula": "SiH4", "covered_by": "CO*, 12 in the cell, or 9.7 a nm²", "face": "tetragonal MoSi₂(112)", "about": "Part of a network of reactions for the thermal atomic layer deposition of MoSi2 on itself. The slab was cut from the crystal at rev-vdW-DF2's lattice (a = 3.215, c = 7.867 Å), and is 8.3 Å thick, with its lowest 57% of atoms held and Si outermost. In rev-vdW-DF2 it had the lowest surface energy of 19 endings of 9 low-index faces that aren't polar, each in its smallest cell, at chemical potentials midway between those of the film's equilibria with its two neighbouring solids. In rev-vdW-DF2's tests of this slab with Cl, CO and an adatom, a finer k-mesh than the energies' moved an energy of adsorption by up to 0.02 eV (1.8%), a wider cell (where the site was the same) by 0.03 eV (2.3%), and more held layers by 0.09 eV (7.4%), where the percentages are of those energies' mean size. Its outer atoms shift off their symmetric places, in patterns that lie within 0.02 eV a cell of one another. The film is taken to be this form of the crystal, though it may grow in another, or be amorphous.", "method": "Plane-wave PAW DFT in our DFT code. rev-vdW-DF2 made the structures and vibrations, from starts that learned potentials proposed, and r²SCAN+rVV10, optB88-vdW and RPBE are single points on those structures. optB88-vdW is close kin to rev-vdW-DF2, so their agreement shows little. RPBE has no dispersion, so it binds large fragments too weakly, to the slab and to each other. A star marks what is adsorbed. Energies are electronic, with no zero-point energy unless they say so. PET-MAD ran with D3 dispersion. The slab is Mo24Si60, with its lowest 48 atoms held, in a cell of 1.24 nm² by 27.5 Å, with a dipole correction. Its k-mesh is 2×2 shifted for structures and 3×3 for energies, which are extrapolated from a Gaussian smearing of 0.2 eV. Each energy had a search for lower electronic states. rev-vdW-DF2's also tested for a magnet, and the other methods have spin only where it found one. In a bond or a structure the slab's atoms are marked (s) and the layer's (l), and z is from the slab's highest atom under the layer alone. Atoms count as bonded within 1.22 times the sum of their covalent radii plus 0.1 Å, and hollows of different stacking aren't told apart. Wavenumbers are with the slab held still, so by the reduced mass the stretch of a bond to one of its atoms is too low, by up to about half where that atom is much the lighter. The layer is held still too, so the stretch of a heavy atom's bond to one of its light atoms can be several times too low. The layer's copies are spectators, and whatever the equation names is added to them. Every structure has that same count, which stay whole on the slab but are arranged anew, and its energy is taken against the layer alone, as its own search arranged it, which needn't be the lowest way. What is added can squeeze the spectators into the rest of a small cell, which can cost more than on a wide face at this coverage. Only a metal atom that is added, bare or in a complex, may bond to spectators, and not if one of its ligands is their like. Any other bond to one counts as another species, and so as another step. Whether such a layer would form, or last at a process's temperature, isn't tested here.", "the_layer_alone_in_rev-vdW-DF2": {"copies_by_their_bonds": {"C to 2 Si": 5, "C to 1 Mo": 3, "C to 1 Mo and 1 Si": 2, "C to 2 Si; O to 1 Si": 1, "C to 1 Si": 1}, "it_rebuilds_the_face": "It moves atoms of the slab by up to about 1.7 Å."}, "known_errors": ["Against 9 binding energies of H, O and small molecules on Ru, Rh and Ir, derived from measurements, the mean absolute error was 0.33 eV (29% of the mean size) in rev-vdW-DF2, 0.49 (43%) in r²SCAN+rVV10, 0.33 (29%) in optB88-vdW and 0.29 (25%) in RPBE. In rev-vdW-DF2, all of them were too strong. RPBE's error is mostly that of NH₃ and two alkanes, which it binds too weakly or not at all. In rev-vdW-DF2, 7 differences between them of over 0.2 eV (0.61 on average) were 25% off, and 100% had the right sign. So rev-vdW-DF2 missed our pass mark (0.2 eV and 25%, with differences under 50% off and 85% right in sign). Trends between faces are barely tested. No measured case had a halogen, a precursor or a large ligand, or was on Mo or a compound.", "That check is of clean faces. Among spectators only two values were checked, water's binding among O on Ru and CO's barrier to burning among O on Rh (with 0.44 of a layer, against the measured 0.5), and the mean absolute error was 0.18 eV (20% of the mean size) in rev-vdW-DF2, 0.33 (37%) in r²SCAN+rVV10, 0.18 (21%) in optB88-vdW and 0.27 (30%) in RPBE. These are too few for a pass.", "A lower arrangement may exist. A fragment that is no step's reactant has seldom had such a start.", "Of 161 random states and tops on covered faces, a search twice as long from another seed found one lower by over 0.1 eV for 29 (18%), by 1.12 eV at most, and only a higher one for 25. It found one for 1 of the 2 that had none.", "In 14 random cases with no spin in the narrower cells, VASP's r²SCAN+rVV10 gave the saddles' heights over their two ends within 0.008 eV of this program's on average (1.0% of their mean size), and 0.04 eV at worst."], "search": "The learned potential PET-MAD relaxed 112 starts, and then 64 changes to the lowest. The starts brought the free molecule down onto the layer or into a hole in it, or took its poses from the clean face, so a lower form may lie behind a barrier. Some were set aside, as two spectators came within bonding distance (18 starts); one of the slab's atoms left its site (4 starts). Another learned potential relaxed the lowest again. DFT relaxed 6 of the proposed structures. The given state is from one that was taken from the path of a step.", "reaction": "SiH4(g) → SiH4*", "its_energy_eV": {"covered": {"rev-vdW-DF2": -0.36, "r²SCAN+rVV10": -0.35, "optB88-vdW": -0.49, "RPBE": 0.3, "range": "0.79 eV, 211% of their mean size (0.14 eV without RPBE)", "signs": "differ, but only by RPBE's"}, "clean": {"rev-vdW-DF2": -0.23, "r²SCAN+rVV10": -0.22, "optB88-vdW": -0.28, "RPBE": 0.1}}, "rise_from_the_clean_face_eV": {"rev-vdW-DF2": -0.14, "r²SCAN+rVV10": -0.13, "optB88-vdW": -0.21, "RPBE": 0.19, "range": "0.40 eV, 239% of their mean size (0.08 eV without RPBE)", "signs": "differ, but only by RPBE's"}, "in_rev-vdW-DF2": {"bonded": "it lies clear of the slab", "bonded_on_the_clean_face": "no bond to the slab", "bonds_to_the_slab_Å": "none, and the nearest contact is 2.73 Å", "own_bonds_Å": {"Si1–H2": 1.49, "Si1–H3": 1.49, "Si1–H4": 1.48, "Si1–H5": 1.51}, "bader_charge_e": 0.05, "bader_charges_e": {"Si1": 2.62, "H2": -0.64, "H3": -0.64, "H4": -0.63, "H5": -0.66}, "work_function_eV": {"the_layer_alone": 6.0, "with_it": 5.82}, "wavenumbers_cm-1": "62 70 80 177 211 244 868 877 887 933 948 2037 2184 2198 2213", "to_the_nearest_spectators_Å": ["Si1–O(l) 3.22", "H2–O(l) 3.31", "Si1–O(l) 3.38"], "structure_Å": "Si1 0.00 0.00 3.13; H2 1.48 0.06 3.31; H3 -0.67 1.17 3.75; H4 -0.54 -1.28 3.65; H5 -0.26 0.06 1.64; O(l) 1.30 2.79 2.21; O(l) 4.13 0.99 1.56; O(l) 0.21 -2.82 1.29"}, "doubts": ["Some of these results are doubtful; see the notes after them."], "notes_on_the_results": {"doubts": ["SiH4*, with the layer, moves an atom of the slab by about 1.71 Å, so it doesn't simply lie on the face as that was cut.", "In rev-vdW-DF2 4 of 6 starts of SiH4* didn't stay as they were. The lowest of those moved an atom of the surface by 2.8 Å, 1.64 eV below the given state, which may be short-lived."]}, "run_times": ["a search for a fragment's layers with the learned potential PET-MAD (128 atoms): 5,764 s on 16 vCPUs (AMD EPYC).", "anneals by molecular dynamics, and relaxations with a learned potential, and not DFT (108 atoms): 107 s on one shared H100.", "relaxations with a learned potential, and not DFT, 2 runs (108 to 113 atoms): 2 s each on one shared H100.", "rev-vdW-DF2 relaxation of a slab in our DFT code, 11 runs (108 to 113 atoms): 135 to 1,080 s each on 16 vCPUs (AMD EPYC, Intel Xeon).", "rev-vdW-DF2 single point on a slab in our DFT code, with a search for lower electronic states, 4 runs (108 to 113 atoms): 24 to 604 s each on 16 vCPUs (AMD EPYC, Intel Xeon).", "a search for a fragment's poses with the learned potential PET-MAD (89 atoms): 135 s on 16 vCPUs (AMD EPYC).", "a search for a fragment's poses among spectators with the learned potential PET-MAD (113 atoms): 1,028 s on 16 vCPUs (AMD EPYC).", "r²SCAN+rVV10 single point on a slab in our DFT code, with a search for lower electronic states, 2 runs (108 to 113 atoms): 128 to 367 s each on 16 vCPUs (AMD EPYC, Intel Xeon).", "optB88-vdW single point on a slab in our DFT code, with a search for lower electronic states, 2 runs (108 to 113 atoms): 52 to 88 s each on 16 vCPUs (AMD EPYC, Intel Xeon).", "RPBE single point on a slab in our DFT code, with a search for lower electronic states, 2 runs (108 to 113 atoms): 45 to 66 s each on 16 vCPUs (AMD EPYC, Intel Xeon).", "rev-vdW-DF2 force constants of an adsorbate by finite differences in our DFT code (113 atoms): 539 s on 16 vCPUs (Intel Xeon)."]}